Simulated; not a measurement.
{"material": "amorphous Hf₃₁Al₃₀La₂₀Ti₁₉ oxide", "family": "amorphous high-κ oxides", "design": {"base": "Hf", "second": "La", "second_percent": 20, "third": "Al", "third_percent": 30, "fourth": "Ti", "fourth_percent": 19, "nitrogen": 0}, "nominal_atomic_percent": {"Al": 10.91, "Hf": 11.27, "La": 7.27, "O": 63.64, "Ti": 6.91}, "method": "One cell of this glass, which learned potentials quenched from the melt and DFT then relaxed. One cell's values scatter about the glass's. Springs kept the hot anions from pairing. So fast a quench leaves more disorder than a real glass has, and the composition may really crystallise or unmix. VASP then calculated the cells in r²SCAN+rVV10 at one k-point, without spin. A cell counts as relaxed if no force is over 0.15 eV/Å. A learned potential proposes how the ions follow a strain or a field, and directions in which it slides are pinned. That can leave one cell's modulus a fifth too high. The moduli are Voigt's averages, an upper bound. Neighbours are counted within 1.32 times the cation's usual distance to its three nearest anions, and their means are over the cations. The mean bond length averages each kind of bond's median. The formation energy is from the elements' crystals and molecules, whose runs had their own cutoff and k-meshes, with no correction. The electrons' responses are plain r²SCAN's. The spectrum is of independent electrons on a finer mesh, with the empty bands raised by HSE06's shift. Tauc's line is fitted where α is 30,000 to 200,000 per cm, and no gap is given where it ends well below the cells' lowest transitions. The index is at 633 nm, from ε∞ in a finite field, with that spectrum's dispersion.", "check_against_measurements": {"summary": "Against measurements on dense films and bulk glasses of oxides and oxynitrides, this method's mean error, and its root-mean-square error in a change, were: density 1% low and 5% (45 cases); Young's modulus 18% low and 21% (29 cases); index 1% high and 3% (34 cases); dielectric constant κ 3% low and 37% (76 cases); Tauc gap 13% low and 23% (31 cases, and 1 with no value). Over amorphous materials of all sorts, they were 1% high and 2% for 50 bond lengths, and 1% high and 13% for 53 coordination numbers. No formation energy or thermal conductivity was compared.", "properties": {"density": {"bar": "met", "least_change_taken_as_resolved": "12%"}, "Young's modulus": {"bar": "missed, with an error in a change of 21% (23% among films), against a bar of 11% and 64% for predicting no change", "least_change_taken_as_resolved": "26%"}, "refractive index": {"bar": "missed, with an error in a change of 4.1% among films, against a bar of 3.5% and 19% for predicting no change", "least_change_taken_as_resolved": "7%"}, "dielectric constant κ": {"bar": "missed, with an error in a change of 37% (45% among films), against a bar of 15% and 90% for predicting no change", "least_change_taken_as_resolved": "57%"}, "Tauc gap": {"bar": "missed, with an error in a change of 23%, against a bar of 9% and 39% for predicting no change", "least_change_taken_as_resolved": "26%"}, "mean bond length": {"bar": "missed, with an error in a change of 2.7% among films, against a bar of 2% and 22% for predicting no change", "least_change_taken_as_resolved": "4%"}, "mean coordination number": {"bar": "missed, with an error in a change of 13% (15% among films), against a bar of 10% and 69% for predicting no change", "least_change_taken_as_resolved": "17%"}}}, "atoms_in_the_cell": {"Al": 11, "Hf": 11, "La": 7, "O": 63, "Ti": 7}, "density_g_per_cm3": 6.125, "youngs_modulus_gpa": 127.437, "mean_coordination": 5.75, "mean_bond_length_angstrom": 2.112, "formation_energy_ev_per_atom": -3.527, "bulk_modulus_gpa": 84.009, "shear_modulus_gpa": 51.09, "failures": [], "structure_from_the_learned_potential": {"cubic_cell_side_angstrom": 10.74, "positions_angstrom": {"Al": [[3.371, 0.343, 0.773], [10.018, 7.224, 1.399], [7.687, 3.751, 2.039], [6.021, 0.15, 2.328], [4.055, 5.475, 9.158], [5.857, 10.5, 5.216], [9.882, 7.07, 4.383], [9.692, 5.542, 9.256], [7.282, 6.699, 0.077], [10.63, 4.217, 0.793], [9.661, 2.532, 8.897]], "Hf": [[4.96, 5.432, 1.769], [4.492, 2.82, 3.546], [6.713, 6.696, 7.777], [4.072, 1.003, 8.374], [3.801, 8.605, 7.657], [5.342, 8.963, 0.017], [0.526, 9.845, 2.577], [1.847, 5.522, 3.025], [2.576, 3.344, 10.555], [7.594, 8.582, 3.036], [1.929, 2.732, 7.053]], "La": [[0.652, 10.676, 9.542], [9.696, 0.286, 5.296], [1.939, 7.189, 10.478], [7.526, 10.2, 8.397], [6.648, 3.452, 9.838], [4.018, 8.057, 4.001], [7.009, 2.826, 6.308]], "O": [[5.063, 9.91, 8.788], [2.246, 7.386, 7.247], [8.317, 7.998, 7.45], [2.822, 1.601, 3.957], [9.915, 10.096, 7.448], [7.202, 10.205, 10.723], [7.113, 5.116, 1.005], [5.281, 7.616, 6.727], [3.375, 9.343, 0.221], [7.8, 2.296, 0.971], [5.952, 1.715, 8.391], [3.63, 1.647, 6.459], [2.344, 5.127, 9.358], [10.52, 6.188, 7.86], [9.932, 3.912, 9.918], [0.95, 3.627, 3.474], [1.555, 4.882, 1.054], [0.541, 2.179, 8.373], [5.489, 3.885, 4.929], [1.945, 9.68, 4.175], [9.623, 8.925, 3.607], [7.775, 10.677, 2.537], [3.216, 6.771, 2.047], [2.859, 1.192, 10.067], [4.044, 7.296, 9.247], [2.156, 6.626, 4.685], [5.538, 5.076, 8.352], [4.226, 9.921, 5.74], [5.822, 3.491, 2.229], [8.309, 7.634, 1.26], [0.614, 8.356, 1.26], [10.065, 10.545, 0.982], [2.609, 10.279, 7.879], [1.124, 1.103, 5.976], [9.385, 2.579, 5.28], [7.957, 5.792, 9.357], [10.676, 6.506, 2.867], [6.742, 7.966, 9.502], [10.68, 7.802, 5.807], [6.464, 9.026, 4.575], [1.764, 4.514, 6.373], [3.598, 4.557, 3.169], [9.498, 4.003, 2.122], [5.522, 0.913, 3.86], [3.279, 2.966, 8.563], [9.101, 1.018, 9.619], [1.941, 0.231, 1.73], [5.647, 6.397, 3.492], [4.382, 4.499, 10.717], [0.222, 8.455, 9.196], [10.282, 6.087, 0.112], [5.694, 9.123, 2.152], [8.291, 3.177, 8.084], [5.593, 7.031, 0.694], [7.864, 4.104, 3.845], [0.785, 2.559, 0.745], [0.084, 1.003, 3.293], [10.251, 5.365, 5.072], [5.071, 0.561, 0.95], [7.298, 5.443, 6.279], [8.14, 6.867, 4.088], [7.193, 0.427, 6.14], [3.209, 2.471, 1.624]], "Ti": [[1.193, 6.245, 6.336], [6.85, 5.469, 4.552], [10.112, 8.192, 7.56], [8.457, 0.561, 0.731], [1.454, 2.016, 2.47], [2.606, 0.335, 5.274], [9.881, 3.883, 4.122]]}}, "structure_relaxed_by_dft": {"cubic_cell_side_angstrom": 10.745, "positions_angstrom": {"Al": [[3.373, 0.394, 0.791], [10.015, 7.225, 1.392], [7.687, 3.762, 2.046], [6.031, 0.138, 2.334], [4.054, 5.469, 9.153], [5.865, 10.496, 5.222], [9.889, 7.079, 4.381], [9.698, 5.547, 9.255], [7.272, 6.714, 0.073], [10.631, 4.226, 0.79], [9.667, 2.528, 8.909]], "Hf": [[4.971, 5.441, 1.764], [4.495, 2.817, 3.527], [6.72, 6.7, 7.779], [4.064, 1.001, 8.376], [3.809, 8.608, 7.669], [5.335, 8.987, 0.021], [0.527, 9.839, 2.58], [1.851, 5.525, 3.015], [2.568, 3.351, 10.548], [7.579, 8.554, 3.038], [1.925, 2.728, 7.049]], "La": [[0.665, 10.682, 9.585], [9.683, 0.29, 5.304], [1.947, 7.194, 10.495], [7.532, 10.198, 8.415], [6.653, 3.451, 9.859], [4.019, 8.027, 4.063], [6.992, 2.83, 6.324]], "O": [[5.073, 9.916, 8.786], [2.26, 7.396, 7.225], [8.329, 8.004, 7.47], [2.818, 1.606, 3.945], [9.906, 10.107, 7.456], [7.203, 10.201, 10.74], [7.103, 5.129, 1.01], [5.282, 7.609, 6.723], [3.364, 9.384, 0.197], [7.818, 2.296, 0.996], [5.947, 1.723, 8.418], [3.632, 1.651, 6.45], [2.343, 5.125, 9.352], [10.534, 6.195, 7.865], [9.937, 3.915, 9.923], [0.949, 3.627, 3.467], [1.555, 4.889, 1.048], [0.54, 2.172, 8.376], [5.493, 3.903, 4.912], [1.965, 9.683, 4.164], [9.623, 8.925, 3.612], [7.783, 10.663, 2.546], [3.223, 6.769, 2.059], [2.86, 1.206, 10.067], [4.041, 7.291, 9.246], [2.154, 6.612, 4.684], [5.552, 5.081, 8.367], [4.233, 9.928, 5.757], [5.835, 3.483, 2.22], [8.308, 7.636, 1.257], [0.596, 8.368, 1.251], [10.073, 10.553, 0.992], [2.617, 10.288, 7.883], [1.128, 1.101, 5.963], [9.373, 2.586, 5.268], [7.963, 5.803, 9.368], [10.682, 6.509, 2.862], [6.728, 7.971, 9.5], [10.686, 7.814, 5.806], [6.463, 9.018, 4.585], [1.759, 4.509, 6.365], [3.594, 4.537, 3.139], [9.5, 4.018, 2.123], [5.524, 0.906, 3.867], [3.274, 2.969, 8.553], [9.101, 1.021, 9.641], [1.921, 0.23, 1.716], [5.669, 6.41, 3.479], [4.376, 4.5, 10.72], [0.265, 8.47, 9.185], [10.288, 6.091, 0.108], [5.694, 9.12, 2.159], [8.295, 3.175, 8.094], [5.586, 7.044, 0.692], [7.867, 4.115, 3.843], [0.79, 2.572, 0.752], [0.078, 0.999, 3.288], [10.267, 5.378, 5.075], [5.085, 0.547, 0.952], [7.315, 5.439, 6.289], [8.149, 6.865, 4.098], [7.197, 0.423, 6.15], [3.227, 2.423, 1.603]], "Ti": [[1.19, 6.239, 6.343], [6.847, 5.465, 4.567], [10.129, 8.214, 7.556], [8.461, 0.554, 0.746], [1.446, 2.012, 2.477], [2.614, 0.333, 5.267], [9.883, 3.898, 4.117]]}}, "run_times": ["melt and quench on the learned potential PET-MAD-S 1.6 (with VASP's single points, to correct its pressure), 6 runs (99 to 102 atoms): 4,678 to 15,203 s each on 4 vCPUs (AMD EPYC, Intel Xeon).", "r²SCAN+rVV10 relaxation in VASP, 6 runs (99 to 102 atoms): 921 to 4,287 s each on 16 vCPUs (AMD EPYC, Intel Xeon).", "r²SCAN response to a field in VASP, 4 runs (99 to 102 atoms): 1,393 to 4,029 s each on 16 vCPUs (AMD EPYC, Intel Xeon).", "r²SCAN+rVV10 force constants in VASP, 4 runs (99 to 102 atoms): 957 to 3,859 s each on 16 vCPUs (AMD EPYC, Intel Xeon).", "r²SCAN+rVV10 elastic constants in VASP, 6 runs (99 to 102 atoms): 1,382 to 5,071 s each on 16 vCPUs (AMD EPYC, Intel Xeon).", "HSE06 levels in VASP, 4 runs (99 to 102 atoms): 281 to 685 s each on 16 vCPUs (AMD EPYC, Intel Xeon).", "r²SCAN optical spectrum in VASP, 4 runs (99 to 102 atoms): 674 to 1,563 s each on 16 vCPUs (AMD EPYC, Intel Xeon)."]}